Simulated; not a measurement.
{"title": "GaCl(g) → GaCl*, on GaSb(110)", "sort": "adsorption of a growth species", "process": "epitaxy on GaSb from the vapour, or its doping, pretreatment or contamination", "equation": "GaCl(g) → GaCl*", "surface": "GaSb(110): unreconstructed, and the face of cleavage rather than the usual one of growth. It is clean. In the equation, * marks a group on the surface.", "molecules": ["gallium monochloride"], "series": [{"series": "adsorption of a growth species, as the reaction changes (crystal: GaSb; face: (110); cover: none)", "what_changes": "the reaction", "here": "GaCl(g) → GaCl*"}, {"series": "adsorption of a growth species, as the crystal changes (reaction: GaCl(g) → GaCl*; face: (110); cover: none)", "what_changes": "the crystal", "here": "GaSb"}], "method": {"slab": "The slab has 5 atomic layers, and was built at the bulk's r²SCAN+rVV10 lattice constants. Its lowest layer is held, as is the underside's ending of H. The top's reconstruction and cover were chosen, and weren't tested against others. For this record DFT relaxed all but the 24 held atoms of the slab's 72 (Ga₃₀Sb₃₀H₁₂), in a periodic cell of 12.95 by 12.21 Å at 90° (1.58 nm²) that is 25 Å high.", "dft": "Plane-wave PAW DFT in our DFT code, with a cutoff of 510 eV (around which the plane waves fade out), a 2×2 mesh of k-points shifted from Γ by 0.5 and 0.5 of a step, Gaussian smearing of 0.02 eV and a dipole correction. Each gas is one molecule in a box, at the same cutoff. Structures were converged on r²SCAN+rVV10's own forces, to 0.03 eV/Å unless a doubt says otherwise, by our optimiser, in which a learned potential only chooses the next point. Each energy is then a single point with a search for lower electronic states, magnetic ones included. The values in HSE06-D3(BJ), rev-vdW-DF2, RPBE and ωB97M-V are such single points on r²SCAN+rVV10's structures, and not those methods' own minima or saddles. RPBE has no dispersion term, so can put a state that dispersion binds, as it does a large adsorbed molecule, far too high.", "search": "Where a state's sites or forms were searched, that was done with the potential PET-MAD (PET-MAD-S 1.6, learned from r²SCAN without spin), with D3(BJ) added. DFT relaxed the lowest few, and its lowest is given, passing over any that were seen to have split or swapped atoms. A lower form may exist."}, "known_errors": ["This sort of step hasn't been checked against measurements. Where 17 of our saddles' energies from the gas were set against experiments, mostly for small molecules on silicon and metals, r²SCAN+rVV10 was off by 0.38 eV on average (70% of their mean size), and too low in 16. On the same structures the error was 0.30 eV (55%) in rev-vdW-DF2, 0.28 eV (51%) in RPBE.", "On our structures, mostly of non-metals, VASP's single points repeated 133 of r²SCAN+rVV10's barriers to 0.008 eV on average (1% of their mean size), and 159 reaction energies to 0.012 eV (1%). A finer k-mesh moved such values by under 0.01 eV on average (under 1%), and by 0.17 eV at most.", "Energies are electronic ones, extrapolated to no smearing, with no zero-point, thermal or entropy terms and no spin–orbit coupling. They hold for this slab and coverage, and the slab's size wasn't varied for this case."], "values": [{"quantity": "adsorption energy", "definition": "The energy with the molecule in the lowest place that was found, less that of the surface and the molecule apart, so it's negative where it binds. No path from the gas was calculated.", "eV": {"r²SCAN+rVV10": -1.37, "HSE06-D3(BJ)": -1.48, "rev-vdW-DF2": -1.11, "RPBE": -0.45, "ωB97M-V": -1.07}, "agreement": "The slab's 4 methods with dispersion agree on the sign, and span 0.41 eV, or 30% of r²SCAN+rVV10's value. RPBE, without dispersion, has the same sign as r²SCAN+rVV10."}], "states": {"about": "All of these are r²SCAN+rVV10's, unless a key names another method. An atom's number is its place in the cell, and a bonded neighbour is any atom within about 1.3 times the sum of the covalent radii, which at a saddle can be a mere contact. A slab's gap and edges are those of the whole thin slab at its k-points, surface states and underside included, so they aren't the material's own. Those points omit Γ, so they can overstate even the slab's gap, and serve only to compare states. Where a molecule has no bound empty level, its LUMO is a state of its box. The dipole is the whole cell's, and is positive where its positive end is on top.", "each": [{"state": "the surface", "formula": "Ga₃₀Sb₃₀H₁₂", "forms_relaxed_by_dft": 1, "gap_eV": {"r²SCAN+rVV10": 1.35, "HSE06-D3(BJ)": 1.69}, "band_edges_from_the_vacuum_eV": {"r²SCAN+rVV10": {"highest_filled": -5.06, "lowest_empty": -3.72}, "HSE06-D3(BJ)": {"highest_filled": -5.2, "lowest_empty": -3.51}}, "dipole_e_Å": 0.03}, {"state": "GaCl in the gas", "formula": "GaCl", "bonded_neighbours_Å": {"Ga1": "Cl2 2.20", "Cl2": "Ga1 2.20"}, "bader_charges_e": {"Ga1": 0.65, "Cl2": -0.65}, "homo_lumo_gap_eV": {"r²SCAN+rVV10": 4.64, "HSE06-D3(BJ)": 5.15}}, {"state": "GaCl on the surface", "formula": "Ga₃₁Sb₃₀H₁₂Cl", "forms_relaxed_by_dft": 3, "bonded_neighbours_Å": {"Ga73": "Cl74 2.44, Ga8 2.73, Sb10 2.86", "Cl74": "Ga73 2.44, Ga7 2.46"}, "bader_charges_e": {"Ga73": 0.5, "Cl74": -0.65}, "gap_eV": {"r²SCAN+rVV10": 1.26, "HSE06-D3(BJ)": 1.59}, "band_edges_from_the_vacuum_eV": {"r²SCAN+rVV10": {"highest_filled": -5.04, "lowest_empty": -3.78}, "HSE06-D3(BJ)": {"highest_filled": -5.17, "lowest_empty": -3.58}}, "dipole_e_Å": 0.04, "positions_Å": "Ga7 0.04 5.75 15.80; Ga8 4.19 5.79 15.76; Sb10 2.24 10.44 16.12; Ga73 2.85 7.80 17.02; Cl74 0.53 7.36 17.60"}]}, "run_times": ["relaxations with the learned potential PET-MAD and D3(BJ) (74 atoms): 54 s on 8 vCPUs (Intel Xeon).", "r²SCAN+rVV10 relaxation in our DFT code, with the learned potential PET-MAD choosing the steps, 4 runs (72 to 74 atoms): 74 to 167 s each on 16 vCPUs (AMD EPYC, Intel Xeon).", "r²SCAN+rVV10 single point in our DFT code, with a search for lower electronic states, 4 runs (72 to 74 atoms): 129 to 269 s each on 16 vCPUs (AMD EPYC, AMD EPYC 9755, Intel Xeon).", "rev-vdW-DF2 single point in our DFT code, with a search for lower electronic states, 2 runs (72 to 74 atoms): 86 to 119 s each on 16 vCPUs (AMD EPYC).", "RPBE single point in our DFT code, with a search for lower electronic states, 2 runs (72 to 74 atoms): 69 to 113 s each on 16 vCPUs (AMD EPYC).", "HSE06-D3(BJ) single point in our DFT code, with a search for lower electronic states, 2 runs (72 to 74 atoms): 23 to 25 s each on one H100.", "ωB97M-V single point in our DFT code, with a search for lower electronic states (72 atoms): 3,979 s on 16 vCPUs (AMD EPYC).", "r²SCAN+rVV10 relaxation of a molecule in our DFT code, with the learned potential PET-MAD choosing the steps (2 atoms): 15 s on 8 vCPUs (AMD EPYC).", "r²SCAN+rVV10 single point of a molecule in our DFT code, with a search for lower electronic states (2 atoms): 13 s on 8 vCPUs (AMD EPYC).", "rev-vdW-DF2 single point of a molecule in our DFT code, with a search for lower electronic states (2 atoms): 8 s on 8 vCPUs (AMD EPYC).", "RPBE single point of a molecule in our DFT code, with a search for lower electronic states (2 atoms): 5 s on 8 vCPUs (AMD EPYC).", "HSE06-D3(BJ) single point of a molecule in our DFT code, with a search for lower electronic states (2 atoms): 11 s on 8 vCPUs (AMD EPYC).", "ωB97M-V single point of a molecule in our DFT code, with a search for lower electronic states (2 atoms): 25 s on 8 vCPUs (AMD EPYC).", "ωB97M-V single point in our DFT code, with a search for lower electronic states (74 atoms): 72 s on one H100."]}